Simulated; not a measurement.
{"formula": "MgNH", "space_group": "P6/m", "property": "point defect", "of": {"defect": "Sc on Mg's site", "site": ["Mg", "6j", 0.0709, 0.4269, 0]}, "method": {"name": "HSE06 supercell at one k-point, with the atoms held where r²SCAN left them after a search in PBEsol, and corrected for its size", "program": "VASP 6.6.1, with our DFT code for the band gap and the permittivities, and pydefect 0.10.1 for the correction"}, "notes": ["Charges from +1 to −1 were calculated, in a supercell of 108 atoms whose images lie 11.0 Å apart. There, at one mean-value k-point, away from Γ, VASP relaxed eleven defect structures with PBEsol, and then, with r²SCAN, the best at each charge that the defect held. A relaxation stops, often at its first step in the second functional, once it is predicted to gain under 4 meV more in the first or 8 meV in the second, and that gain is counted. One that runs out of steps may have up to 50 meV left. The size correction (after Kumagai and Oba) uses a static permittivity of 5.3 to 7.4 by axis. Of two sites it is on the one that is lowest at a charge of +1, by 0.20 eV in PBEsol. Its other charges were started only there, and on another site its levels may differ.", "Only the nearest neighbours are listed, so longer bonds may be left out.", "The remaining notes are on the crystal's structure and ground state.", "A real form can lie above another if it is made at high pressure or temperature. DFT can also misrank two forms, as r²SCAN puts rutile above anatase, and hcp Co above bcc.", "The gap in r²SCAN is typically 20 to 30% too narrow, by our tests."], "caution": "Some of these results are doubtful; see the notes after them.", "values": {"host_band_gap_eV": 3.51, "stable_charges": [1, 0], "transition_levels": [{"charges": "+1/0", "above_valence_band_eV": 3.39, "below_conduction_band_eV": 0.12, "kind": "shallow donor"}]}, "structure": {"cell": {"a": 11.551, "c": 3.683}, "sites": [["Mg", "6j", 0.0709, 0.4269, 0], ["Mg", "6k", 0.1342, 0.7181, 0.5], ["N", "6j", 0.1376, 0.632, 0], ["N", "6k", 0.0756, 0.3459, 0.5], ["H", "6j", 0.2377, 0.6649, 0], ["H", "6k", 0.0571, 0.2493, 0.5]], "relaxed_in": "r²SCAN", "starting_structure": "a measured one from the Crystallography Open Database"}, "ground_state": {"method": "r²SCAN", "program": "our DFT code", "energy_above_hull_meV_per_atom": 6, "magnetic_order": "none"}, "notes_on_the_results": {"notes": ["VASP then ran HSE06 on two of the defect's structures and on the perfect cell, with the atoms held. Those are the states that were stable in r²SCAN or might become so, with any other spin that lay lowest in PBEsol but that neither of the two could hold, and the hybrid hasn't tested any other charge. The valence-band top is the perfect cell's highest level, moved by r²SCAN's step from its k-point to the true top, and the gap of 3.5 eV is HSE06's by our DFT code.", "As the Fermi level rises through the gap, the defect's charge goes from +1 to 0. (+1/0) is shallow: no deeper state of its electron was found, and a hydrogen-like model with a calculated band mass of 0.39 free-electron masses binds it by roughly 0.12 eV. No negative state was found to be stable in the gap.", "Counting from the valence-band top, the study from r²SCAN's energies, in the same gap, has (+1/0) shallow, about 0.12 eV from the conduction-band bottom by a hydrogen-like model.", "At a charge of +1, it has 4 N at 2.13 Å and 1 H at 2.54 Å, where Mg had 4 N at 2.08 to 2.15 Å and 1 H at 2.44 Å.", "In HSE06 some of the charge is in a band at a charge of 0, so that state is left out.", "Where Sc has a partly filled d or f shell, its levels are less sure, since its structures and spins come from semilocal functionals, and a hybrid too can misplace such a shell. At a charge of −1 the extra electrons spread widely from each of the search's usual starting structures that settled in PBEsol, whose conduction band lies too low. So four distorted starting structures were relaxed again at a k-point where that band lies 0.67 eV higher. None gave a settled structure with those electrons localised in the gap. A DX centre isn't ruled out.", "These further numbers aren't settled. A state at a charge of 0 isn't counted, since some of the charge is in a band. If it is counted, then by HSE06's own states, at +1 and 0, (+1/0) lies 0.20 eV inside the conduction band. The energy of so spread an electron depends on the cell. At its one k-point, the perfect crystal's lowest empty level lies 0.45 eV above the conduction-band bottom, and the electron gains up to 0.10 eV by exchange with itself.", "A shallow level's depth isn't the hybrid's own, since the model takes its mass and permittivity from the study in r²SCAN. HSE06 often makes so wide a gap too narrow, by a few tenths of an eV or, in the widest, by over 2 eV, so levels may lie further from one edge or both than is given, and one just inside the true gap may be missed.", "The remaining notes are on the crystal's structure and ground state.", "The crystal lies 6 meV per atom above another structure of this formula, one from our own calculations in space group Pnma."], "on_the_method": {"known_error": "Twenty donors' levels were 0.13 eV from measured ones on average, but the eight deeper than 0.1 eV were 0.3 off and the worst 1.2."}}, "run_times": {"this_property": ["Our DFT code, r²SCAN single point (36 atoms, 24 k-points): 11 s on 4 vCPUs (Intel Xeon).", "Our DFT code, HSE06 single point with band energies (36 atoms, 24 k-points, bands at 4 k-points): 2.4 min on 16 vCPUs (Intel Xeon).", "Our DFT code, r²SCAN single point with band energies (36 atoms, 72 k-points, bands at 4 k-points): 7 s on 16 vCPUs (AMD EPYC).", "Our DFT code, r²SCAN DFPT Γ-point phonons, permittivity and Born charges with their ground state (36 atoms, 72 k-points, further k-points of its own for the field's response): 1.7 min on 16 vCPUs (AMD EPYC).", "pydefect, finite-size charge corrections, 12 runs: 2 to 3 s each on 4 vCPUs (AMD EPYC), summing to 33 s.", "Its runs, timed or not, include those on the perfect crystal, and the semilocal search for the defect's structures."]}}